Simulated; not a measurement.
{"formula": "Mn3Al", "space_group": "Pmmm", "property": "electric field gradients and quadrupole couplings", "method": {"name": "r²SCAN", "program": "dft", "known_error": "In our tests on 74 crystals, none a known magnet or with a U, 83 quadrupole couplings lay typically 10% from the measured ones, but small ones can be far off, and in four salts with nearly degenerate d orbitals Fe's Mössbauer splittings were mostly 1.6 to 3 times too large."}, "notes": ["The gradients are for atoms at rest. Vzz is the tensor's principal value of largest size. A coupling is the size of eQVzz/h, for the isotope's tabulated quadrupole moment Q (Stone, IAEA, INDC(NDS)-0833, 2021). A site's number counts its element's sites in the structure's order.", "The gradients are those of the magnetic state, whose order, uneven filling of the orbitals or slight distortion can give a site a gradient or an asymmetry that the structure's symmetry forbids. Where it makes a site's atoms differ, the largest is given. An NQR line leaves out the hyperfine field of that order, which would split it.", "The remaining notes are on the crystal's structure and ground state.", "r²SCAN can give a metal moments that are too large, or that the real one lacks, and can choose the wrong order.", "r²SCAN's large moments on Mn made several metals' volumes over 5% too large in our tests."], "caution": "Some of these results are doubtful; see the notes after them.", "structure": {"cell": {"a": 3.004, "b": 3.228, "c": 5.736}, "sites": [["Mn", "1a", 0, 0, 0], ["Mn", "2t", 0.5, 0.5, 0.2425], ["Al", "1c", 0, 0, 0.5]], "relaxed_in": "r²SCAN", "starting_structure": "a calculated one from the Alexandria database"}, "values": {"sites": {"Mn1": {"Vzz_1e21_V_per_m2": 1.93, "asymmetry": 0.18, "isotope": "55Mn", "quadrupole_coupling_size_MHz": 15.4, "highest_NQR_line_MHz": 4.59}, "Mn2": {"Vzz_1e21_V_per_m2": -1.54, "asymmetry": 0.4, "isotope": "55Mn", "quadrupole_coupling_size_MHz": 12.3, "highest_NQR_line_MHz": 3.58}, "Al": {"Vzz_1e21_V_per_m2": -1.4, "asymmetry": 0.21, "Vzz_axis": "along c (towards a neighbouring Mn)", "isotope": "27Al", "quadrupole_coupling_size_MHz": 4.97, "highest_NQR_line_MHz": 1.48}}}, "ground_state": {"method": "r²SCAN", "program": "dft", "energy_above_hull_meV_per_atom": 43, "magnetic_order": "antiferromagnetic"}, "notes_on_the_results": {"notes": ["By Löwdin's projections, Al's p orbital along the axis of Vzz holds 1.06 electrons, and the two across it 0.87 each on average. These counts move charge from anions to cations, so they compare only between sites with like neighbours, and to about 0.03 electron. In our tests an imbalance of under 0.2 electron followed the gradient poorly.", "At Mn1 and Mn2, a coarser mesh of k-points may change the gradient by up to a quarter, or by 0.04 × 10²¹ V/m² where it is small.", "The remaining notes are on the crystal's structure and ground state.", "The crystal lies 43 meV per atom above another structure of this formula, one from our own calculations in space group I4/mmm.", "In its magnetic order, a distortion shifts atoms by up to 0.09 Å, which is averaged out in the structure that is given."]}, "run_times": {"this_property": ["r²SCAN single point with electric field gradients, 2 runs (8 atoms, spin-polarised): 46 s (1,664 k-points) and 1.9 min (3,600 k-points) on 16 vCPUs (AMD EPYC).", "r²SCAN single point (8 atoms, 1,728 k-points, spin-polarised): 71 s on 16 vCPUs (AMD EPYC).", "Together these used 62 vCPU-minutes."]}}